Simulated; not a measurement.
{"formula": "Nb2IrGa", "space_group": "Pmmm", "property": "relaxed structure and formation energy", "method": {"name": "r²SCAN", "program": "dft", "known_error": "On alloys and other crystals with few anions or none in our tests, it missed measured formation enthalpies by 0.05 eV per atom and volumes by 1.5% on average. Its competing phases and elements may have used any of our builds. Put on one zero, their energies agreed within 0.13 meV per atom in nine of ten, but about one magnetic run in fifty ended in another state."}, "notes": ["A learned potential took the relaxation's first steps, and DFT finished it. No distortion of lower symmetry was looked for, except any that an order of spins or orbitals brings, so the crystal may be unstable against one.", "The values with spin–orbit coupling rest on a further run, with no atom moved. All the others leave it out.", "The hull is built from a list of measured and predicted phases of these elements, in the same method. Most of those were relaxed by a learned potential and then loosely by DFT, which in a few left the potential's cell as it was.", "In our tests the cohesive energies of 22 transition metals missed by 0.4 eV per atom on average, and a compound carries its elements' errors in proportion.", "The states at the Fermi level are averaged over about 0.1 eV.", "The formation energy is relative to bcc Nb, fcc Ir and α-Ga.", "Our list of phases has no other structure of this formula, so none was compared."], "structure": {"cell": {"a": 2.855, "b": 4.054, "c": 5.514}, "sites": [["Nb", "2q", 0, 0, 0.2458], ["Ir", "1f", 0.5, 0.5, 0], ["Ga", "1h", 0.5, 0.5, 0.5]], "relaxed_in": "r²SCAN", "before_relaxation": {"source": "a calculated one from the Alexandria database", "space_group": "Pmmm", "cell": {"a": 2.883, "b": 4.07, "c": 5.565}, "sites": [["Nb", "2q", 0, 0, 0.2469], ["Ir", "1f", 0.5, 0.5, 0], ["Ga", "1h", 0.5, 0.5, 0.5]]}}, "values": {"formation_energy_eV_per_atom": -0.497, "energy_above_hull_meV_per_atom": 62, "cohesive_energy_eV_per_atom": 6.2, "band_gap_eV": 0.0, "states_at_fermi_level_per_eV_per_atom": 0.54, "unenhanced_sommerfeld_coefficient_mJ_per_K2_per_mol_of_atoms": 1.27, "density_g_per_cm3": 11.65, "volume_Å3_per_atom": 15.96, "magnetic_order": "none", "formation_energy_with_spin_orbit_eV_per_atom": -0.497, "band_gap_with_spin_orbit_eV": 0.0, "states_at_fermi_level_with_spin_orbit_per_eV_per_atom": 0.56, "dimensions_of_bonding": 3, "is_polar": false, "nearest_neighbours_Å": {"Nb–Nb": 2.71, "Ir–Ga": 2.76}, "neighbours": {"Nb": "4 Nb (1 at 2.71, 1 at 2.80 and 2 at 2.86 Å), 4 Ir at 2.83 Å and 4 Ga at 2.85 Å [cuboctahedron]", "Ir": "2 Ga at 2.76 Å, 8 Nb at 2.83 Å and 2 Ir at 2.86 Å [cuboctahedron]", "Ga": "2 Ir at 2.76 Å, 8 Nb at 2.85 Å and 2 Ga at 2.86 Å [cuboctahedron]"}, "lowest_mixture_of_other_formulas": [{"formula": "NbIrGa", "space_group": "P-62m", "share_of_atoms": 0.536, "formation_energy_eV_per_atom": -0.635, "structure_is_from": "OQMD"}, {"formula": "Nb3Ir", "space_group": "Pm-3n", "share_of_atoms": 0.286, "formation_energy_eV_per_atom": -0.487, "structure_is_from": "the Materials Project"}, {"formula": "Nb3Ga2", "space_group": "P4/mbm", "share_of_atoms": 0.179, "formation_energy_eV_per_atom": -0.449, "structure_is_from": "the Materials Project"}], "energy_above_that_mixture_meV_per_atom": 62}, "notes_on_the_results": {"notes": ["No lower state came from starting with parallel spins."]}, "run_times": {"relaxation_and_ground_state": ["The learned potential PET-MAD, first guess at the structure, which DFT may not use (4 atoms): 10 s on 4 vCPUs (AMD EPYC).", "r²SCAN single point, 4 runs (4 atoms): from 4 s (144 k-points, spin-polarised) to 9 s (490 k-points, spin-polarised, light settings) on 4 vCPUs (AMD EPYC), summing to 22 s.", "r²SCAN relaxation (4 atoms, 600 k-points, 7 steps): 9 s on 4 vCPUs (AMD EPYC).", "r²SCAN relaxation (4 atoms, 3,240 k-points, 5 steps): 21 s on 16 vCPUs (Intel Xeon).", "r²SCAN single point with band energies (4 atoms, 672 k-points, bands at 550 k-points): 10 s on 4 vCPUs (AMD EPYC).", "r²SCAN single point with density of states (4 atoms, 2,816 k-points): 13 s on 16 vCPUs (Intel Xeon).", "r²SCAN+SOC single point with density of states (4 atoms, 2,816 k-points): 26 s on 16 vCPUs (Intel Xeon).", "Together these used 19 vCPU-minutes."]}}